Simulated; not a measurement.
{"formula": "ScZrPt4Ga2", "space_group": "P-6m2", "property": "optical response and colour of a metal", "method": {"name": "r²SCAN", "program": "dft", "known_error": "In our tests on 21 metals, its reflectance near 633 nm missed the measured one by 4 percentage points in the median, but by 19 to 28 in copper, TiN and AuAl₂, and in an earlier test by 38 in VN."}, "notes": ["The spectrum is that of independent particles, without local fields or spin–orbit coupling. The free electrons' damping isn't calculated, but taken as 0.1 eV. The transitions between bands are smeared by 0.1 eV, and their lifetimes, which would smooth peaks and dips, are left out.", "A reflectance is a flat surface's at normal incidence, and the colour is that of its mirror reflection in daylight. They and ε are means over polarisations. The film is free-standing and has that mean ε, and the sunlight is AM1.5G. The sphere is far smaller than the wavelength, and a value for a range is a mean over photon energy. The dip is the lowest clear local minimum from 390 to 750 nm, and its place is only rough.", "The lowest plasmon is taken as the first energy at which ε₁ rises through zero with an ε₂ under 2, or under 5 if that zero is sharp. The strongest peak of energy loss can lie far higher. Over 8 eV ε₁ often grazes zero, so the plasmon can be many eV wide, and another zero could have counted. Its energy hasn't been tested against measurement."], "structure": {"cell": {"a": 4.274, "c": 8.669}, "sites": [["Sc", "1a", 0, 0, 0], ["Zr", "1d", "1/3", "2/3", 0.5], ["Pt", "2g", 0, 0, 0.34], ["Pt", "2h", "1/3", "2/3", 0.1633], ["Ga", "2i", "2/3", "1/3", 0.2407]], "relaxed_in": "r²SCAN", "starting_structure": "a calculated one from the Open Quantum Materials Database"}, "values": {"unscreened_plasma_energy_of_free_electrons_eV": 4.5, "least_unscreened_plasma_energy_over_polarisations_eV": 2.94, "polarisation_of_plasmon_and_onset": "across c", "lowest_plasmon_eV": 13.95, "interband_onset_eV": null, "reflectance_percent": {"450 nm": 48, "550 nm": 37, "633 nm": 45, "650 nm": 46}, "permittivity_at_633_nm": {"ε1": 3.8, "ε2": 13}, "dip_in_reflectance": {"wavelength_nm": 550, "reflectance_percent": 37}, "interband_ε2": {"0.5 eV": 59, "0.75 eV": 35, "1 eV": 18, "1.25 eV": 14, "1.5 eV": 15, "2 eV": 13, "3 eV": 18, "5 eV": 10}, "colour_CIELAB": {"L*": 69, "a*": 8, "b*": -8, "C*": 11}, "sunlight_absorbed_by_an_opaque_piece_percent": 47, "daylight_through_a_10_nm_film_percent": 35, "width_of_hyperbolic_range_eV": 0.0, "absorption_of_a_small_sphere_in_water_um2_per_um3": {"400 to 700 nm": 13, "700 to 1350 nm": 6.9}, "mean_interband_ε2_from_800_to_2500_nm": 26}, "ground_state": {"method": "r²SCAN", "program": "dft", "energy_above_hull_meV_per_atom": 6, "magnetic_order": "none"}, "notes_on_the_results": {"notes": ["The free electrons' plasma energy is 4.50 eV (5.1 across c and 2.9 along c). The plasmon is given for light polarised across c, where the crystal conducts best. That polarisation's ε₁ first rises through zero at 1.97 eV, but with an ε₂ of 11 that is too damped to count as a plasmon. The lowest zero that is sharp, or has little loss, is the plasmon at 13.95 eV.", "Up to 8 eV, the mean ε₂ of the transitions between bands has a local peak of 20 at 2.8 eV. For light polarised across c, the ε₂ of the transitions between bands is already over 1 at 0.3 eV, the lowest energy that is looked at, so no onset is given. A clear window, in which it stays under 1 just above the plasmon, is looked for only where the plasmon lies under 5 eV.", "At 633 nm, depending on the polarisation, it reflects 43% across c and 47% along c, a contrast of 4 points.", "Between 0.5 and 5 eV, a small sphere of it in water absorbs with its most prominent peak at 2.08 eV, where its cross-section for each volume is 15 μm² per μm³ and ε is 1.6 + 9.7i for the polarisation that absorbs most. By 5 eV that cross-section has risen further, to 49. The sphere's plasmon needs ε₁ near −3.5 and a small ε₂.", "From 1.08 eV to 1.96 eV, ε₁ is negative for one polarisation and positive for another, and that is the widest of several such stretches. But to count as hyperbolic it has to be larger in size than ε₂ in both, and no such range is 0.05 eV wide. Within that stretch it comes nearest at 1.20 eV, where ε is −12 + 19i across c and 5.8 + 9.4i along c."]}, "run_times": {"this_property": ["r²SCAN single point with independent-particle optics (8 atoms, 500 k-points, 133 bands, k·p interpolation between the k-points): 2.2 min on 4 vCPUs (Intel Xeon)."]}}